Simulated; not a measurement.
{"formula": "LiTaO3", "space_group": "R3c", "property": "relaxed structure and ground state", "method": {"name": "LAK", "program": "VASP 6.6.1", "in_general": "The crystal is relaxed with density functional theory in VASP, a plane-wave PAW code, using LAK, a meta-GGA functional, with spin. DFT starts from a learned potential's guess (PET-MAD or PET-OMat) where that lies near the starting structure, and from the starting structure too where the guess goes far. A few collinear magnetic orders are tried wherever a moment survives, and the relaxation keeps the starting symmetry unless such an order lowers it. All this is at 0 K, for perfectly ordered crystals, without zero-point energy, spin–orbit coupling, a Hubbard U or long-range dispersion forces. VASP gives the energies, forces and stresses, and our own optimiser moves the atoms and the cell, with the stress corrected for the finite cutoff."}, "values": {"volume_Å3_per_atom": 10.68, "density_g_per_cm3": 7.33, "formation_energy_eV_per_atom": -3.017, "band_gap_eV": 4.57, "least_direct_gap_eV": 4.59, "magnetic_order": "none"}, "structure": {"cell": {"a": 5.161, "c": 13.891}, "sites": [["Li", "6a", 0, 0, 0], ["Ta", "6a", 0, 0, 0.2191], ["O", "18b", 0.0466, 0.343, 0.2875]], "relaxed_in": "LAK", "starting_structure": "a measured one from the Crystallography Open Database", "before_relaxation": {"space_group": "R3c", "cell": {"a": 5.154, "c": 13.783}, "sites": [["Li", "6a", 0, 0, 0], ["Ta", "6a", 0, 0, 0.2201], ["O", "18b", 0.0495, 0.3434, 0.289]]}}, "measured": ["Measured at 293 K: a = 5.154 Å and c = 13.783 Å (Hsu et al., Acta Crystallographica B, 1997; COD 2101846). The relaxed volume is 1.1% larger. In the measured cell, the relaxed fractional coordinates put every atom within 0.02 Å of its measured place."], "notes_on_the_results": {"notes": ["Relaxed LiTaO₃: space group R3c, 10 atoms in the primitive cell, 10.68 Å³ per atom, 7.33 g/cm³", "Neighbours: Li has 6 O (3 at 2.04 and 3 at 2.31 Å) [LiO₆ octahedron, uneven bonds, angles 73 to 111°]. Ta has 6 O (3 at 1.92 and 3 at 2.09 Å) [TaO₆ octahedron, angles 82 to 98°]. O has 2 Ta at 1.92 and 2.09 Å and 2 Li at 2.04 and 2.31 Å. The shortest Li–Ta distance is 3.04 Å, Li–Li 3.77 Å and Ta–Ta 3.77 Å.", "Formation energy: −3.017 eV per atom, from bcc Li (space group Im-3m), bcc Ta (space group Im-3m) and O₂ molecules.", "Magnetism: no moments survive from a start with parallel spins.", "Band gap (LAK): 4.57 eV, indirect, from a point near k = (0.03, 0.01, 0.52) to Γ. At their nearest, the two edges' k-points lie 0.24 Å⁻¹ apart. The least direct gap is 4.59 eV, at Γ. Here k is in the reciprocal axes of the conventional cell."]}, "run_times": {"this_calculation": ["VASP, LAK single point, 2 runs (10 atoms): 2.9 min (6×6×6 k-mesh) and 3.1 min (4×4×4 k-mesh, spin-polarised, light settings) on 4 vCPUs (AMD EPYC).", "The learned potential PET-OMat, finite-difference Hessian to precondition DFT's relaxation (10 atoms): 15 s on 4 vCPUs (Intel Xeon).", "VASP, LAK relaxation (10 atoms, 4×4×4 k-mesh, 3 steps): 5.7 min on 4 vCPUs (AMD EPYC).", "VASP, LAK single point with band energies, 2 runs (10 atoms, 108 k-points): 4.1 min (bands at 11 k-points) and 9.9 min (bands at 111 k-points) on 4 vCPUs (AMD EPYC).", "Together these used 1.7 vCPU-hours."]}}